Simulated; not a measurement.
{"formula": "MgGa", "space_group": "Cmcm", "property": "electric field gradients and quadrupole couplings", "method": {"name": "r²SCAN", "program": "dft", "known_error": "In our tests on 74 crystals, 83 quadrupole couplings of various elements lay typically 10% from the measured ones, and within 25% four times in five, though small ones can be far off."}, "notes": ["The gradients are for atoms at rest. Vzz is the tensor's principal value of largest size. A coupling is the size of eQVzz/h, for the isotope's tabulated quadrupole moment Q (Stone, IAEA, INDC(NDS)-0833, 2021)."], "caution": "Some of these results are doubtful; see the notes after them.", "structure": {"cell": {"a": 3.99, "b": 9.687, "c": 4.091}, "sites": [["Mg", "4c", 0, 0.1411, 0.25], ["Ga", "4c", 0, 0.4232, 0.25]], "relaxed_in": "r²SCAN", "starting_structure": "a guess, made by putting other elements into another crystal's structure, and relaxing or resizing it with learned potentials"}, "values": {"sites": {"Mg": {"Vzz_1e21_V_per_m2": -0.91, "asymmetry": 0.11, "isotope": "25Mg", "quadrupole_coupling_size_MHz": 4.36, "highest_NQR_line_MHz": 1.3}, "Ga": {"Vzz_1e21_V_per_m2": 5.41, "asymmetry": 0.17, "Vzz_axis": "along a", "isotope": "69Ga", "quadrupole_coupling_size_MHz": 22.4, "highest_NQR_line_MHz": 11.2}}}, "ground_state": {"method": "r²SCAN", "program": "dft", "energy_above_hull_meV_per_atom": 0, "magnetic_order": "none"}, "notes_on_the_results": {"notes": ["By Löwdin's projections, Ga's p orbital along the axis of Vzz holds 1.02 electrons, and the two across it 1.01 each on average. These counts move charge from anions to cations, so they compare only between sites with like neighbours, and to about 0.03 electron. In our tests an imbalance of under 0.2 electron followed the gradient poorly.", "At Mg, a coarser mesh of k-points may change the gradient by up to a quarter, or by 0.04 × 10²¹ V/m² where it is small."]}, "run_times": {"this_property": ["r²SCAN single point with electric field gradients, 2 runs (4 atoms): 10 s (4,860 k-points) and 24 s (12,800 k-points) on 16 vCPUs (AMD EPYC).", "r²SCAN single point (4 atoms, 2,646 k-points): 17 s on 4 vCPUs (AMD EPYC).", "Together these used 10 vCPU-minutes."]}}